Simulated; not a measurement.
{"formula": "MgB2C2", "space_group": "Cmce", "property": "point defect", "of": {"defect": "Mg vacancy", "site": ["Mg", "8f", 0, 0.221, 0.4893]}, "method": {"name": "HSE06 supercell at one k-point, with the atoms held where r²SCAN left them after a search in PBEsol, and corrected for its size", "program": "VASP 6.6.1, with our DFT code for the band gap and the permittivities, our DFT code for the step to the valence-band top, and pydefect 0.10.1 for the correction", "known_error": "This sort of defect wasn't checked systematically, but donors' levels deeper than 0.1 eV were 0.3 eV from measured ones on average, and anion vacancies' 0.5 eV. Any check of this hybrid's levels against measurement, here or in the notes, used r²SCAN's step from the supercell's highest filled level to the valence-band top. None was repeated with the hybrid's own step, which is used here. That step is calculated in our DFT code, and is taken to be the same in VASP."}, "notes": ["At a charge of 0 or above, the vacancy's holes can bond the anions around it in many ways. So further starting structures brought those anions together, or moved one towards the empty site. The most promising new structures, if any, were also relaxed in r²SCAN, and count where it finds them clearly lower. A still lower one isn't ruled out.", "A shallow level's depth isn't the hybrid's own, since the model takes its mass and permittivity from the study in r²SCAN.", "The remaining notes are on the crystal's structure and ground state.", "The gap in r²SCAN is typically 20 to 30% too narrow, by our tests."], "caution": "Some of these results are doubtful; see the notes after them.", "values": {"host_band_gap_eV": 1.89, "stable_charges": null, "transition_levels": [{"charges": "0/-1", "above_valence_band_eV": 0.06, "below_conduction_band_eV": 1.83, "kind": "shallow acceptor"}, {"charges": "-1/-2", "above_valence_band_eV": 0.22, "below_conduction_band_eV": 1.67, "kind": "shallow acceptor"}]}, "structure": {"cell": {"a": 10.881, "b": 9.429, "c": 7.413}, "sites": [["Mg", "8d", 0.1523, 0, 0], ["Mg", "8f", 0, 0.221, 0.4893], ["B", "8e", 0.25, 0.0941, 0.25], ["B", "8f", 0, 0.0883, 0.2242], ["B", "16g", 0.1278, 0.1592, 0.7448], ["C", "8e", 0.25, 0.4267, 0.25], ["C", "8f", 0, 0.0795, 0.7696], ["C", "16g", 0.1245, 0.1746, 0.2238]], "relaxed_in": "r²SCAN", "starting_structure": "a calculated one from the Materials Project"}, "ground_state": {"method": "r²SCAN", "program": "our DFT code", "energy_above_hull_meV_per_atom": 0, "magnetic_order": "none"}, "notes_on_the_results": {"notes": ["Charges from +2 to −2 were calculated, in a supercell of 120 atoms whose images lie 10.3 Å apart. There, at one mean-value k-point, away from Γ, VASP relaxed 27 defect structures with PBEsol, and then, with r²SCAN, the best at each charge that the defect held. A relaxation stops, often at its first step in the second functional, once it is predicted to gain under 4 meV more in the first or 8 meV in the second, and that gain is counted. One that runs out of steps may have up to 50 meV left. The size correction (after Kumagai and Oba) uses a static permittivity of 9.4 to 14.5 by axis. Of two sites it is on the one that is lowest at a charge of −2, by 0.33 eV in PBEsol. Its other charges were started only there, and on another site its levels may differ.", "VASP then ran HSE06 on two of the defect's structures and on the perfect cell, with the atoms held. Those are the states that were stable in r²SCAN or might become so, and the hybrid hasn't tested any other charge. The valence-band top is the perfect cell's highest level, moved by HSE06's own step from its k-point to the true top, and the gap of 1.9 eV is HSE06's by our DFT code. The step from the perfect cell's highest filled level to the valence-band top is 0.09 eV, by two HSE06 runs in our DFT code on r²SCAN's structures: the perfect supercell at its one k-point, and the crystal's own cell on a k-mesh. Having only one k-point shifts that level, usually downwards through the exact exchange, and counting the step from it cancels that error.", "The level (0/−1) is shallow: no deeper state of its hole was found, and a hydrogen-like model with a calculated band mass of 0.65 free-electron masses binds it by roughly 0.056 eV. (−1/−2) is shallow: no deeper state of its hole was found, and a hydrogen-like model with a calculated band mass of 0.65 free-electron masses binds it by roughly 0.22 eV.", "Counting from the valence-band top, the study from r²SCAN's energies, in the same gap, has (0/−1) shallow, about 0.056 eV from the valence-band top by a hydrogen-like model; (−1/−2) shallow, about 0.22 eV from the valence-band top by a hydrogen-like model.", "At a charge of −2, its 6 nearest B (at first 2.33 to 2.55 Å away) move by under 0.05 Å on average, and its 6 nearest C (at first 2.41 to 2.49 Å away) move about 0.1 Å outwards.", "In HSE06 some of the charge is in a band at a charge of −1, so that state is left out.", "These further numbers aren't settled. A state at a charge of −1 isn't counted, since some of the charge is in a band. If it is counted, then by HSE06's own states, at −1 and −2, (−1/−2) lies 0.55 eV above the valence-band top. The energy of so spread a hole depends on the cell. At its one k-point, the perfect crystal's highest filled level lies 0.09 eV below the valence-band top, and the hole gains up to 0.11 eV by exchange with itself.", "This study doesn't settle the stable charges, so no value is given for them."]}, "run_times": {"this_property": ["Our DFT code, r²SCAN single point (40 atoms, 32 k-points): 12 s on 4 vCPUs (AMD EPYC).", "Our DFT code, HSE06 single point with band energies (40 atoms, 48 k-points, bands at 3 k-points): 4.1 min on 16 vCPUs (AMD EPYC).", "Our DFT code, r²SCAN single point with band energies (40 atoms, 48 k-points, bands at 4 k-points): 7 s on 16 vCPUs (AMD EPYC).", "Our DFT code, r²SCAN DFPT Γ-point phonons, permittivity and Born charges with their ground state (40 atoms, 72 k-points, further k-points of its own for the field's response): 3.1 min on 16 vCPUs (AMD EPYC).", "pydefect, finite-size charge corrections, 23 runs: 2 to 4 s each on 4 vCPUs, summing to 67 s.", "Our DFT code, HSE06 single point of the perfect supercell for the step to the valence-band top (120 atoms, 1 k-point): 35 s on 16 vCPUs (Intel Xeon).", "Our DFT code, HSE06 single point with band edges for the step to the valence-band top (40 atoms, 64 k-points): 70 s on 16 vCPUs (Intel Xeon).", "Its runs, timed or not, include those on the perfect crystal, and the semilocal search for the defect's structures."]}}